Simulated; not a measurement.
{"formula": "ZrNbCu", "space_group": "P4/nmm", "property": "plasma frequency and Fermi velocity", "method": {"name": "r²SCAN", "program": "The DFT code and BoltzTraP2 26.3.1", "known_error": "In our tests on 28 metals, its plasma frequencies missed the measured ones by 13% in the median and were mostly too high, most of all in the magnets Fe and FeSn, at 1.7 and 2.6 times the measured."}, "notes": ["BoltzTraP2 interpolated the bands from 192 irreducible k-points. The sums over the Fermi surface are at 300 K, without spin–orbit coupling. The plasma frequency is Drude's, unscreened. All electrons are taken to have one mean free path λ, which isn't calculated. Correlations that make electrons heavier are left out."], "structure": {"origin_choice": 2, "cell": {"a": 3.348, "c": 9.367}, "sites": [["Zr", "2c", 0.25, 0.25, 0.227], ["Nb", "2c", 0.25, 0.25, 0.5797], ["Cu", "2c", 0.25, 0.25, 0.9341]], "relaxed_in": "r²SCAN", "starting_structure": "a calculated one from the Alexandria database"}, "values": {"plasma_frequency_eV": 5.09, "rms_fermi_velocity_1e5_m_per_s": 4.58, "resistivity_times_mean_free_path_1e-16_ohm_m2": 9.17, "lowest_plasma_frequency_eV": 3.52, "highest_plasma_frequency_eV": 5.71, "resistivity_times_mean_free_path_along_best_axis_1e-16_ohm_m2": 7.28, "resistivity_times_mean_free_path_along_worst_axis_1e-16_ohm_m2": 19.0}, "ground_state": {"method": "r²SCAN", "program": "dft", "energy_above_hull_meV_per_atom": 34, "magnetic_order": "none"}, "notes_on_the_results": {"notes": ["The plasma frequency is 5.71 eV in the ab plane and 3.52 along c, with a root mean square of 5.09. On their own k-mesh, these sums have 0.83 states per eV and atom at the Fermi level.", "The resistivity times λ is 7.28 × 10⁻¹⁶ Ω m² in the ab plane and 19.0 along c, with a harmonic mean of 9.17."]}, "run_times": {"this_property": ["r²SCAN single point with band energies, 3 runs (6 atoms, 432 k-points): from 11 s (bands at 84 k-points) to 23 s (bands at 320 k-points) on 4 vCPUs (AMD EPYC), summing to 51 s.", "BoltzTraP2, band interpolation and Boltzmann transport, 2 runs (6 atoms, 5 bands): 5 s (84 irreducible k-points) and 5 s (192 irreducible k-points) on 4 vCPUs (AMD EPYC).", "Together these used 4.1 vCPU-minutes."]}}